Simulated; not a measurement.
{"formula": "PbS", "space_group": "Fm-3m", "property": "sound speeds, the Debye temperature, and rough estimates of the thermal conductivity", "method": {"name": "Christoffel's equation for sound, starting from the crystal as relaxed in optB86b-vdW", "program": "VASP 6.6.1", "run_in": "optB86b-vdW", "by_quantity": ["Debye temperature, longitudinal speed of sound, transverse speed of sound: optB86b-vdW, from the elastic constants"], "in_general": "The elastic constants, from strained cells in the ground state's own method, give the speeds and the Debye temperature. Cahill's model gives the conductivity of a glass, and Slack's formula a rough one for the crystal, with no scattering calculated and the anharmonicity guessed from Poisson's ratio. In our test on 51 measured crystals, with r²SCAN's elastic constants, Slack's was typically off by a factor of 2.6, either way. The ground state's own program gives the stresses. Our own scripts fit the elastic constants to them, and apply the published formulas."}, "values": {"longitudinal_sound_speed_of_a_polycrystal_in_km/s": 3.65, "shear_sound_speed_of_a_polycrystal_in_km/s": 2.06, "Debye_mean_of_the_sound_speeds_in_km/s": 2.2, "highest_sound_speed_in_any_direction_in_km/s": 4.36, "lowest_sound_speed_in_any_direction_in_km/s": 1.59, "acoustic_impedance_of_a_polycrystal_in_MRayl": 27.5, "Debye_temperature_from_the_elastic_constants_in_K": 220, "least_lattice_thermal_conductivity_at_300_K_by_Cahill's_model_in_W/(m_K)": 0.47, "lattice_thermal_conductivity_at_300_K_by_Slack's_formula_in_W/(m_K)": 10.0}, "structure": {"cell": {"a": 5.955}, "sites": [["Pb", "4a", 0, 0, 0], ["S", "4b", 0.5, 0.5, 0.5]], "relaxed_in": "optB86b-vdW", "starting_structure": "a measured one from the Crystallography Open Database"}, "notes_on_the_results": {"notes": ["Sound, from the elastic constants by VASP's optB86b-vdW: in a polycrystal 3.65 km/s lengthwise and 2.06 in shear, from a bulk modulus of 57.8 GPa, a shear modulus of 31.8 GPa and a density of 7.53 g/cm³. Its acoustic impedance is 27.5 MRayl.", "The three waves' speeds in km/s are 4.36, 1.59 and 1.59 along a. Over all directions they range from 1.59 to 4.36.", "Debye temperature: 220 K, from a mean speed of 2.20 km/s, which is over the single crystal's directions and weights the slowest waves most.", "Cahill's model gives 0.47 W/(m K) at 300 K for the conductivity that its lattice would have as a glass, which is roughly the least that it could have.", "Slack's formula gives 10 W/(m K) at 300 K, for 2 atoms in the primitive cell and a Grüneisen parameter of 1.59, which is only guessed from Poisson's ratio, 0.27. No scattering of phonons was calculated."]}, "run_times": {"this_calculation": ["The learned potential PET-OMat, finite-difference Hessian to precondition DFT's relaxation, 2 runs (2 atoms): 1 s each on 4 vCPUs (AMD EPYC).", "VASP, optB86b-vdW relaxation in a fixed cell for the elastic constants, 2 runs (2 atoms, 1,024 k-points, 1 step): 31 to 42 s each on 16 vCPUs (AMD EPYC).", "Together these used 20 vCPU-minutes."]}}